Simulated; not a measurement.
{"formula": "C40H26K2O8", "space_group": "C2/c", "property": "spin–orbit splittings at the band edges", "method": {"name": "r²SCAN with spin–orbit coupling", "program": "dft", "known_error": "In our tests on 11 semiconductors with no atom heavier than tellurium, r²SCAN's split-off energies were typically 5% under the measured ones (in Carrier and Wei, arXiv:cond-mat/0403409), while its gaps are usually too narrow, and its spin splittings have had only one test against measurement (Sakano et al., arXiv:1205.3005)."}, "notes": ["The bands, and so the gap, were made self-consistent with spin–orbit coupling, with no atom moved.", "The crystal has an inversion, which with time reversal keeps every level twofold, so no band's spins are split.", "Coordinates of k are in the reciprocal axes of the conventional cell.", "The remaining notes are on the crystal's structure and ground state.", "The gap in r²SCAN+rVV10 is typically 20 to 30% too narrow, by our tests."], "values": {"r²SCAN_gap_without_the_coupling_eV": 2.74, "r²SCAN_gap_with_the_coupling_eV": 2.74, "valence_top_at": "near k = (0.17, 0, −0.46)", "conduction_bottom_at": "near k = (0.54, 0.37, −0.46)", "valence_spin_splitting_meV": 0, "valence_spin_splitting_coefficient_α_eV_Å": 0, "conduction_spin_splitting_meV": 0, "conduction_spin_splitting_coefficient_α_eV_Å": 0}, "structure": {"cell": {"a": 34.844, "b": 6.861, "c": 5.947, "beta": 97.21}, "sites": [["K", "4e", 0, 0.2045, 0.25], ["H", "4e", 0, 0.6471, 0.25], ["H", "8f", 0.0801, 0.3902, 0.406], ["H", "8f", 0.1185, 0.0981, 0.0291], ["H", "8f", 0.1456, 0.394, 0.3087], ["H", "8f", 0.1852, 0.108, 0.94], ["H", "8f", 0.1976, 0.382, 0.2271], ["H", "8f", 0.2378, 0.1156, 0.8681], ["C", "8f", 0.0546, 0.2363, 0.7836], ["C", "8f", 0.0948, 0.2424, 0.724], ["C", "8f", 0.1031, 0.327, 0.5225], ["C", "8f", 0.1249, 0.1634, 0.8721], ["C", "8f", 0.1406, 0.3292, 0.4684], ["C", "8f", 0.1625, 0.1696, 0.82], ["C", "8f", 0.1714, 0.2503, 0.6157], ["C", "8f", 0.2113, 0.2498, 0.5572], ["C", "8f", 0.2202, 0.3234, 0.3499], ["C", "8f", 0.2424, 0.1758, 0.7053], ["O", "8f", 0.0308, 0.3613, 0.6767], ["O", "8f", 0.0453, 0.1203, 0.9269]], "relaxed_in": "r²SCAN+rVV10", "starting_structure": "a measured one from the Crystallography Open Database"}, "ground_state": {"method": "r²SCAN+rVV10", "program": "dft", "energy_above_hull_meV_per_atom": 146, "magnetic_order": "none"}, "notes_on_the_results": {"notes": ["Without the coupling, neither edge is a threefold level that lies clear of the other bands, so no split-off energy is given."]}, "run_times": {"this_property": ["r²SCAN single point, 2 runs (76 atoms): 9 s (20 k-points) and 25 s (60 k-points) on 16 vCPUs.", "r²SCAN single point with band energies, 2 runs (76 atoms, 20 k-points): 22 s (bands at 46 k-points) and 25 s (bands at 34 k-points) on 16 vCPUs.", "r²SCAN+SOC single point with band energies (76 atoms, 20 k-points, with a search for the band edges over many further k-points): 51 s on 16 vCPUs (AMD EPYC).", "Together these used 35 vCPU-minutes."]}}